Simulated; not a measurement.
{"series": "the step X• + H₂ → X–H + H (X is the site's own atom), at the dangling bonds in a stack of SiO₂ on strained Si₀.₇₅Ge₀.₂₅(001)", "what_changes": "the site", "about": "These values are gathered from the members' own records, and the series may have further members that aren't given here. A pair of members is compared in the methods that have both. The methods disagree on it if two put it in opposite orders, each by more than any stated margin, and it's otherwise too close to tell if one is within that margin. Signs are counted likewise. A percentage is null where the mean size is within the margin. Agreement between methods doesn't show that they're right.", "quantities": [{"quantity": "the barrier from the start, in eV", "methods_and_checks": ["Plane-wave PAW DFT, with waves that fade out about a cutoff of 510 eV and end at 561, the one k-point (¼, ¼, ¼) and 0.01 eV of Gaussian smearing. A learned potential proposed each route, and r²SCAN and HSE06 each relaxed its ends and its elastic band, unless a member's note says otherwise. The other hybrids are single points on HSE06's path, and the other functionals on r²SCAN's. Each member has its own lowest route, so the partner atoms can differ, as well as what the series changes. A route has a start and an end. Each is this route's own local minimum, with the reactants or the products side by side, and their lowest form can lie well under it. A site alone was relaxed once from the clean stack's structure, with no search for lower forms. Against 10 measured activation energies of H₂'s reaction with dangling bonds and of the H's loss, with zero-point terms, HSE06 was 0.35 eV off on average (16% of their size). That missed our marks, but beat predicting no change between like cases. The others' mean misses were: HISS 0.36 eV (17%), r²SCAN 0.39 eV (18%). At the Si and Ge of a channel, its barriers counted from H₂ in the gas were on average 0.33 eV too low (21%), and its energies to free an H atom 0.48 eV too high (18%). Some of the measured barriers count from H₂ dissolved in the oxide, which could move that first error by 0.1 eV (6%) either way. Those are all in Si, SiGe, SiC or SiO₂, and no other material's, passivant's or step's energy was checked. On SiO₂ on strained Si₀.₇₅Ge₀.₂₅(001): The disorder of so small a cell leaves a built-in field of about 0.5 V/nm in the film, in HSE06, which shifts its levels with depth. The alloy's order has two planes of pure Si and two of half Ge in turn, which a trend with depth will follow. The three planes beside interface 2 have no Ge."], "members": [{"member": "a dangling bond on Si, backed by three O, at H113, 3.6 Å into the amorphous SiO₂ from interface 2, strained Si₀.₇₅Ge₀.₂₅(001) under SiO₂", "note": "In r²SCAN another route's end, with the products placed otherwise, lies 1.13 eV under this one's, so the barrier from there is that much higher.", "HSE06": 0.47, "HISS": 0.49, "LC-ωPBE": 0.54, "r²SCAN": 0.46, "r²SCAN+rVV10": 0.47, "RPBE": 0.57}, {"member": "a dangling bond on Si, backed by three Si, at H110, 0.8 Å into the Si₀.₇₅Ge₀.₂₅ from interface 2, strained Si₀.₇₅Ge₀.₂₅(001) under SiO₂", "note": "In HSE06 and r²SCAN the H that is given off ends bonded to Si7 and Si8, and not as a free atom. In HSE06 and r²SCAN the program warned that an end may lie above its minimum, which would make the barrier from it too low. In HSE06 the path dips at least 0.15 eV under its end on that side of the top, so the barrier from that dip is higher. In r²SCAN the path dips at least 0.09 eV under its end on that side of the top, so the barrier from that dip is higher.", "HSE06": 1.09, "HISS": 1.18, "LC-ωPBE": 1.15, "r²SCAN": 1.08, "r²SCAN+rVV10": 1.07, "RPBE": 1.06}, {"member": "a dangling bond on Si, backed by two Si and one Ge (a centre of the Pb family), at H106, 0.9 Å into the Si₀.₇₅Ge₀.₂₅ from interface 1, strained Si₀.₇₅Ge₀.₂₅(001) under SiO₂", "note": "In HSE06 and r²SCAN the H that is given off ends bonded to Si90, and not as a free atom.", "HSE06": 1.12, "HISS": 1.06, "LC-ωPBE": 0.99, "r²SCAN": 1.14, "r²SCAN+rVV10": 1.13, "RPBE": 1.28}, {"member": "a dangling bond on Si, backed by two Si and one Ge (a model of the Pb1 centre), at H109, 1.0 Å into the Si₀.₇₅Ge₀.₂₅ from interface 1, strained Si₀.₇₅Ge₀.₂₅(001) under SiO₂", "HSE06": 1.22, "HISS": 1.2, "LC-ωPBE": 1.19, "r²SCAN": 1.22, "r²SCAN+rVV10": 1.22, "RPBE": 1.32}, {"member": "a dangling bond on Si, backed by two Si and one O, at H111, 0.7 Å into the Si₀.₇₅Ge₀.₂₅ from interface 2, strained Si₀.₇₅Ge₀.₂₅(001) under SiO₂", "note": "In HSE06 and r²SCAN the H that is given off ends bonded to Si12, and not as a free atom.", "HSE06": 0.47, "HISS": 0.62, "LC-ωPBE": 0.76, "r²SCAN": 0.42, "r²SCAN+rVV10": 0.43, "RPBE": 0.36}], "agreement": {"margin": 0.05, "all methods": {"on_each_member's_sign": {"agree": 5, "disagree": 0}, "on_each_pair's_order": {"agree": 6, "disagree": 2, "too_close_to_tell": 2}}, "HISS against HSE06": {"on_each_member's_sign": {"agree": 5, "disagree": 0}, "on_each_pair's_order": {"agree": 7, "disagree": 0, "too_close_to_tell": 3}, "mean_difference": 0.036, "mean_absolute_difference_as_percent_of_the_mean_size": 7.8, "mean_absolute_difference_in_changes_between_members_as_percent_of_their_mean_size": 24.7}, "LC-ωPBE against HSE06": {"on_each_member's_sign": {"agree": 5, "disagree": 0}, "on_each_pair's_order": {"agree": 7, "disagree": 0, "too_close_to_tell": 3}, "mean_difference": 0.052, "mean_absolute_difference_as_percent_of_the_mean_size": 13.3, "mean_absolute_difference_in_changes_between_members_as_percent_of_their_mean_size": 43.7}, "r²SCAN against HSE06": {"on_each_member's_sign": {"agree": 5, "disagree": 0}, "on_each_pair's_order": {"agree": 8, "disagree": 0, "too_close_to_tell": 2}, "mean_difference": -0.01, "mean_absolute_difference_as_percent_of_the_mean_size": 2.1, "mean_absolute_difference_in_changes_between_members_as_percent_of_their_mean_size": 7.0}, "r²SCAN+rVV10 against HSE06": {"on_each_member's_sign": {"agree": 5, "disagree": 0}, "on_each_pair's_order": {"agree": 8, "disagree": 0, "too_close_to_tell": 2}, "mean_difference": -0.01, "mean_absolute_difference_as_percent_of_the_mean_size": 1.6, "mean_absolute_difference_in_changes_between_members_as_percent_of_their_mean_size": 5.6}, "RPBE against HSE06": {"on_each_member's_sign": {"agree": 5, "disagree": 0}, "on_each_pair's_order": {"agree": 7, "disagree": 0, "too_close_to_tell": 3}, "mean_difference": 0.044, "mean_absolute_difference_as_percent_of_the_mean_size": 11.4, "mean_absolute_difference_in_changes_between_members_as_percent_of_their_mean_size": 31.2}}}, {"quantity": "the reverse barrier, in eV", "methods_and_checks": ["Plane-wave PAW DFT, with waves that fade out about a cutoff of 510 eV and end at 561, the one k-point (¼, ¼, ¼) and 0.01 eV of Gaussian smearing. A learned potential proposed each route, and r²SCAN and HSE06 each relaxed its ends and its elastic band, unless a member's note says otherwise. The other hybrids are single points on HSE06's path, and the other functionals on r²SCAN's. Each member has its own lowest route, so the partner atoms can differ, as well as what the series changes. A route has a start and an end. Each is this route's own local minimum, with the reactants or the products side by side, and their lowest form can lie well under it. A site alone was relaxed once from the clean stack's structure, with no search for lower forms. Against 10 measured activation energies of H₂'s reaction with dangling bonds and of the H's loss, with zero-point terms, HSE06 was 0.35 eV off on average (16% of their size). That missed our marks, but beat predicting no change between like cases. The others' mean misses were: HISS 0.36 eV (17%), r²SCAN 0.39 eV (18%). At the Si and Ge of a channel, its barriers counted from H₂ in the gas were on average 0.33 eV too low (21%), and its energies to free an H atom 0.48 eV too high (18%). Some of the measured barriers count from H₂ dissolved in the oxide, which could move that first error by 0.1 eV (6%) either way. Those are all in Si, SiGe, SiC or SiO₂, and no other material's, passivant's or step's energy was checked. On SiO₂ on strained Si₀.₇₅Ge₀.₂₅(001): The disorder of so small a cell leaves a built-in field of about 0.5 V/nm in the film, in HSE06, which shifts its levels with depth. The alloy's order has two planes of pure Si and two of half Ge in turn, which a trend with depth will follow. The three planes beside interface 2 have no Ge."], "members": [{"member": "a dangling bond on Si, backed by three O, at H113, 3.6 Å into the amorphous SiO₂ from interface 2, strained Si₀.₇₅Ge₀.₂₅(001) under SiO₂", "note": "In r²SCAN another route's end, with the products placed otherwise, lies 1.13 eV under this one's, so the barrier from there is that much higher.", "HSE06": 0.16, "HISS": 0.25, "LC-ωPBE": 0.27, "r²SCAN": 0.07, "r²SCAN+rVV10": 0.08, "RPBE": 0.0}, {"member": "a dangling bond on Si, backed by three Si, at H110, 0.8 Å into the Si₀.₇₅Ge₀.₂₅ from interface 2, strained Si₀.₇₅Ge₀.₂₅(001) under SiO₂", "note": "In HSE06 and r²SCAN the H that is given off ends bonded to Si7 and Si8, and not as a free atom. In HSE06 and r²SCAN the program warned that an end may lie above its minimum, which would make the barrier from it too low. In HSE06 the path dips at least 0.15 eV under its end on that side of the top, so the barrier from that dip is higher. In r²SCAN the path dips at least 0.09 eV under its end on that side of the top, so the barrier from that dip is higher.", "HSE06": 0.86, "HISS": 0.88, "LC-ωPBE": 0.83, "r²SCAN": 0.87, "r²SCAN+rVV10": 0.86, "RPBE": 0.86}, {"member": "a dangling bond on Si, backed by two Si and one Ge (a model of the Pb1 centre), at H109, 1.0 Å into the Si₀.₇₅Ge₀.₂₅ from interface 1, strained Si₀.₇₅Ge₀.₂₅(001) under SiO₂", "HSE06": 0.16, "HISS": 0.17, "LC-ωPBE": 0.2, "r²SCAN": 0.08, "r²SCAN+rVV10": 0.09, "RPBE": 0.19}, {"member": "a dangling bond on Si, backed by two Si and one O, at H111, 0.7 Å into the Si₀.₇₅Ge₀.₂₅ from interface 2, strained Si₀.₇₅Ge₀.₂₅(001) under SiO₂", "note": "In HSE06 and r²SCAN the H that is given off ends bonded to Si12, and not as a free atom.", "HSE06": 0.48, "HISS": 0.61, "LC-ωPBE": 0.72, "r²SCAN": 0.47, "r²SCAN+rVV10": 0.47, "RPBE": 0.41}], "agreement": {"margin": 0.05, "all methods": {"on_each_member's_sign": {"agree": 3, "disagree": 0, "too_close_to_tell": 1}, "on_each_pair's_order": {"agree": 5, "disagree": 1}}, "HISS against HSE06": {"on_each_member's_sign": {"agree": 4, "disagree": 0}, "on_each_pair's_order": {"agree": 5, "disagree": 0, "too_close_to_tell": 1}, "mean_difference": 0.0625, "mean_absolute_difference_as_percent_of_the_mean_size": 15.1, "mean_absolute_difference_in_changes_between_members_as_percent_of_their_mean_size": 17.8}, "LC-ωPBE against HSE06": {"on_each_member's_sign": {"agree": 4, "disagree": 0}, "on_each_pair's_order": {"agree": 5, "disagree": 0, "too_close_to_tell": 1}, "mean_difference": 0.09, "mean_absolute_difference_as_percent_of_the_mean_size": 25.3, "mean_absolute_difference_in_changes_between_members_as_percent_of_their_mean_size": 36.4}, "r²SCAN against HSE06": {"on_each_member's_sign": {"agree": 4, "disagree": 0}, "on_each_pair's_order": {"agree": 5, "disagree": 0, "too_close_to_tell": 1}, "mean_difference": -0.0425, "mean_absolute_difference_as_percent_of_the_mean_size": 11.4, "mean_absolute_difference_in_changes_between_members_as_percent_of_their_mean_size": 15.3}, "r²SCAN+rVV10 against HSE06": {"on_each_member's_sign": {"agree": 4, "disagree": 0}, "on_each_pair's_order": {"agree": 5, "disagree": 0, "too_close_to_tell": 1}, "mean_difference": -0.04, "mean_absolute_difference_as_percent_of_the_mean_size": 9.6, "mean_absolute_difference_in_changes_between_members_as_percent_of_their_mean_size": 12.4}, "RPBE against HSE06": {"on_each_member's_sign": {"agree": 3, "disagree": 0, "too_close_to_tell": 1}, "on_each_pair's_order": {"agree": 5, "disagree": 0, "too_close_to_tell": 1}, "mean_difference": -0.05, "mean_absolute_difference_as_percent_of_the_mean_size": 15.7, "mean_absolute_difference_in_changes_between_members_as_percent_of_their_mean_size": 26.4}}}, {"quantity": "the reaction energy, in eV", "methods_and_checks": ["Plane-wave PAW DFT, with waves that fade out about a cutoff of 510 eV and end at 561, the one k-point (¼, ¼, ¼) and 0.01 eV of Gaussian smearing. A learned potential proposed each route, and r²SCAN and HSE06 each relaxed its ends and its elastic band, unless a member's note says otherwise. The other hybrids are single points on HSE06's path, and the other functionals on r²SCAN's. Each member has its own lowest route, so the partner atoms can differ, as well as what the series changes. A route has a start and an end. Each is this route's own local minimum, with the reactants or the products side by side, and their lowest form can lie well under it. A site alone was relaxed once from the clean stack's structure, with no search for lower forms. Against 10 measured activation energies of H₂'s reaction with dangling bonds and of the H's loss, with zero-point terms, HSE06 was 0.35 eV off on average (16% of their size). That missed our marks, but beat predicting no change between like cases. The others' mean misses were: HISS 0.36 eV (17%), r²SCAN 0.39 eV (18%). At the Si and Ge of a channel, its barriers counted from H₂ in the gas were on average 0.33 eV too low (21%), and its energies to free an H atom 0.48 eV too high (18%). Some of the measured barriers count from H₂ dissolved in the oxide, which could move that first error by 0.1 eV (6%) either way. Those are all in Si, SiGe, SiC or SiO₂, and no other material's, passivant's or step's energy was checked. On SiO₂ on strained Si₀.₇₅Ge₀.₂₅(001): The disorder of so small a cell leaves a built-in field of about 0.5 V/nm in the film, in HSE06, which shifts its levels with depth. The alloy's order has two planes of pure Si and two of half Ge in turn, which a trend with depth will follow. The three planes beside interface 2 have no Ge."], "members": [{"member": "a dangling bond on Si, backed by three O, at H113, 3.6 Å into the amorphous SiO₂ from interface 2, strained Si₀.₇₅Ge₀.₂₅(001) under SiO₂", "note": "In r²SCAN another route's end, with the products placed otherwise, lies 1.13 eV under this one's, so the barrier from there is that much higher.", "HSE06": 0.31, "HISS": 0.24, "LC-ωPBE": 0.27, "r²SCAN": 0.39, "r²SCAN+rVV10": 0.39, "RPBE": 0.57}, {"member": "a dangling bond on Si, backed by three Si, at H110, 0.8 Å into the Si₀.₇₅Ge₀.₂₅ from interface 2, strained Si₀.₇₅Ge₀.₂₅(001) under SiO₂", "note": "In HSE06 and r²SCAN the H that is given off ends bonded to Si7 and Si8, and not as a free atom. In HSE06 and r²SCAN the program warned that an end may lie above its minimum, which would make the barrier from it too low. In HSE06 the path dips at least 0.15 eV under its end on that side of the top, so the barrier from that dip is higher. In r²SCAN the path dips at least 0.09 eV under its end on that side of the top, so the barrier from that dip is higher.", "HSE06": 0.23, "HISS": 0.3, "LC-ωPBE": 0.32, "r²SCAN": 0.21, "r²SCAN+rVV10": 0.22, "RPBE": 0.2}, {"member": "a dangling bond on Si, backed by two Si and one Ge (a model of the Pb1 centre), at H109, 1.0 Å into the Si₀.₇₅Ge₀.₂₅ from interface 1, strained Si₀.₇₅Ge₀.₂₅(001) under SiO₂", "HSE06": 1.06, "HISS": 1.03, "LC-ωPBE": 0.99, "r²SCAN": 1.14, "r²SCAN+rVV10": 1.13, "RPBE": 1.13}, {"member": "a dangling bond on Si, backed by two Si and one O, at H111, 0.7 Å into the Si₀.₇₅Ge₀.₂₅ from interface 2, strained Si₀.₇₅Ge₀.₂₅(001) under SiO₂", "note": "In HSE06 and r²SCAN the H that is given off ends bonded to Si12, and not as a free atom.", "HSE06": -0.01, "HISS": 0.01, "LC-ωPBE": 0.04, "r²SCAN": -0.05, "r²SCAN+rVV10": -0.04, "RPBE": -0.05}], "agreement": {"margin": 0.05, "all methods": {"on_each_member's_sign": {"agree": 3, "disagree": 0, "too_close_to_tell": 1}, "on_each_pair's_order": {"agree": 5, "disagree": 1}}, "HISS against HSE06": {"on_each_member's_sign": {"agree": 3, "disagree": 0, "too_close_to_tell": 1}, "on_each_pair's_order": {"agree": 5, "disagree": 1}, "mean_difference": -0.0025, "mean_absolute_difference_as_percent_of_the_mean_size": 11.8, "mean_absolute_difference_in_changes_between_members_as_percent_of_their_mean_size": 14.3}, "LC-ωPBE against HSE06": {"on_each_member's_sign": {"agree": 3, "disagree": 0, "too_close_to_tell": 1}, "on_each_pair's_order": {"agree": 5, "disagree": 0, "too_close_to_tell": 1}, "mean_difference": 0.0075, "mean_absolute_difference_as_percent_of_the_mean_size": 15.5, "mean_absolute_difference_in_changes_between_members_as_percent_of_their_mean_size": 17.3}, "r²SCAN against HSE06": {"on_each_member's_sign": {"agree": 3, "disagree": 0, "too_close_to_tell": 1}, "on_each_pair's_order": {"agree": 6, "disagree": 0}, "mean_difference": 0.025, "mean_absolute_difference_as_percent_of_the_mean_size": 13.7, "mean_absolute_difference_in_changes_between_members_as_percent_of_their_mean_size": 14.0}, "r²SCAN+rVV10 against HSE06": {"on_each_member's_sign": {"agree": 3, "disagree": 0, "too_close_to_tell": 1}, "on_each_pair's_order": {"agree": 6, "disagree": 0}, "mean_difference": 0.0275, "mean_absolute_difference_as_percent_of_the_mean_size": 11.8, "mean_absolute_difference_in_changes_between_members_as_percent_of_their_mean_size": 12.5}, "RPBE against HSE06": {"on_each_member's_sign": {"agree": 3, "disagree": 0, "too_close_to_tell": 1}, "on_each_pair's_order": {"agree": 6, "disagree": 0}, "mean_difference": 0.065, "mean_absolute_difference_as_percent_of_the_mean_size": 24.8, "mean_absolute_difference_in_changes_between_members_as_percent_of_their_mean_size": 30.4}}}, {"quantity": "the top's height over the separated reactants, with the site neutral, any molecule in the gas and any carrier at the band edge of Si₀.₇₅Ge₀.₂₅, in eV", "methods_and_checks": ["Plane-wave PAW DFT, with waves that fade out about a cutoff of 510 eV and end at 561, the one k-point (¼, ¼, ¼) and 0.01 eV of Gaussian smearing. A learned potential proposed each route, and r²SCAN and HSE06 each relaxed its ends and its elastic band, unless a member's note says otherwise. The other hybrids are single points on HSE06's path, and the other functionals on r²SCAN's. Each member has its own lowest route, so the partner atoms can differ, as well as what the series changes. A route has a start and an end. Each is this route's own local minimum, with the reactants or the products side by side, and their lowest form can lie well under it. A site alone was relaxed once from the clean stack's structure, with no search for lower forms. Against 10 measured activation energies of H₂'s reaction with dangling bonds and of the H's loss, with zero-point terms, HSE06 was 0.35 eV off on average (16% of their size). That missed our marks, but beat predicting no change between like cases. The others' mean misses were: HISS 0.36 eV (17%), r²SCAN 0.39 eV (18%). At the Si and Ge of a channel, its barriers counted from H₂ in the gas were on average 0.33 eV too low (21%), and its energies to free an H atom 0.48 eV too high (18%). Some of the measured barriers count from H₂ dissolved in the oxide, which could move that first error by 0.1 eV (6%) either way. Those are all in Si, SiGe, SiC or SiO₂, and no other material's, passivant's or step's energy was checked. On SiO₂ on strained Si₀.₇₅Ge₀.₂₅(001): The disorder of so small a cell leaves a built-in field of about 0.5 V/nm in the film, in HSE06, which shifts its levels with depth. The alloy's order has two planes of pure Si and two of half Ge in turn, which a trend with depth will follow. The three planes beside interface 2 have no Ge."], "members": [{"member": "a dangling bond on Si, backed by three O, at H113, 3.6 Å into the amorphous SiO₂ from interface 2, strained Si₀.₇₅Ge₀.₂₅(001) under SiO₂", "note": "In r²SCAN another route's end, with the products placed otherwise, lies 1.13 eV under this one's, so the barrier from there is that much higher.", "HSE06": 0.48, "HISS": 0.48, "LC-ωPBE": 0.56, "r²SCAN": 0.44, "r²SCAN+rVV10": 0.37, "RPBE": 0.65}, {"member": "a dangling bond on Si, backed by three Si, at H110, 0.8 Å into the Si₀.₇₅Ge₀.₂₅ from interface 2, strained Si₀.₇₅Ge₀.₂₅(001) under SiO₂", "note": "In HSE06 and r²SCAN the H that is given off ends bonded to Si7 and Si8, and not as a free atom. In HSE06 and r²SCAN the program warned that an end may lie above its minimum, which would make the barrier from it too low. In HSE06 the path dips at least 0.15 eV under its end on that side of the top, so the barrier from that dip is higher. In r²SCAN the path dips at least 0.09 eV under its end on that side of the top, so the barrier from that dip is higher.", "HSE06": 1.39, "HISS": 1.43, "LC-ωPBE": 1.45, "r²SCAN": 1.33, "r²SCAN+rVV10": 1.23, "RPBE": 1.62}, {"member": "a dangling bond on Si, backed by two Si and one Ge (a centre of the Pb family), at H106, 0.9 Å into the Si₀.₇₅Ge₀.₂₅ from interface 1, strained Si₀.₇₅Ge₀.₂₅(001) under SiO₂", "note": "In HSE06 and r²SCAN the H that is given off ends bonded to Si90, and not as a free atom.", "HSE06": 1.25, "HISS": 1.16, "LC-ωPBE": 1.11, "r²SCAN": 1.2, "r²SCAN+rVV10": 1.1, "RPBE": 1.6}, {"member": "a dangling bond on Si, backed by two Si and one Ge (a model of the Pb1 centre), at H109, 1.0 Å into the Si₀.₇₅Ge₀.₂₅ from interface 1, strained Si₀.₇₅Ge₀.₂₅(001) under SiO₂", "HSE06": 1.39, "HISS": 1.32, "LC-ωPBE": 1.32, "r²SCAN": 1.34, "r²SCAN+rVV10": 1.24, "RPBE": 1.75}, {"member": "a dangling bond on Si, backed by two Si and one O, at H111, 0.7 Å into the Si₀.₇₅Ge₀.₂₅ from interface 2, strained Si₀.₇₅Ge₀.₂₅(001) under SiO₂", "note": "In HSE06 and r²SCAN the H that is given off ends bonded to Si12, and not as a free atom.", "HSE06": 1.06, "HISS": 1.18, "LC-ωPBE": 1.33, "r²SCAN": 0.95, "r²SCAN+rVV10": 0.85, "RPBE": 1.21}], "agreement": {"margin": 0.05, "all methods": {"on_each_member's_sign": {"agree": 5, "disagree": 0}, "on_each_pair's_order": {"agree": 6, "disagree": 2, "too_close_to_tell": 2}}, "HISS against HSE06": {"on_each_member's_sign": {"agree": 5, "disagree": 0}, "on_each_pair's_order": {"agree": 8, "disagree": 0, "too_close_to_tell": 2}, "mean_difference": 0.0, "mean_absolute_difference_as_percent_of_the_mean_size": 5.7, "mean_absolute_difference_in_changes_between_members_as_percent_of_their_mean_size": 24.7}, "LC-ωPBE against HSE06": {"on_each_member's_sign": {"agree": 5, "disagree": 0}, "on_each_pair's_order": {"agree": 7, "disagree": 1, "too_close_to_tell": 2}, "mean_difference": 0.04, "mean_absolute_difference_as_percent_of_the_mean_size": 11.1, "mean_absolute_difference_in_changes_between_members_as_percent_of_their_mean_size": 45.1}, "r²SCAN against HSE06": {"on_each_member's_sign": {"agree": 5, "disagree": 0}, "on_each_pair's_order": {"agree": 9, "disagree": 0, "too_close_to_tell": 1}, "mean_difference": -0.062, "mean_absolute_difference_as_percent_of_the_mean_size": 5.6, "mean_absolute_difference_in_changes_between_members_as_percent_of_their_mean_size": 7.0}, "r²SCAN+rVV10 against HSE06": {"on_each_member's_sign": {"agree": 5, "disagree": 0}, "on_each_pair's_order": {"agree": 9, "disagree": 0, "too_close_to_tell": 1}, "mean_difference": -0.156, "mean_absolute_difference_as_percent_of_the_mean_size": 14.0, "mean_absolute_difference_in_changes_between_members_as_percent_of_their_mean_size": 9.8}, "RPBE against HSE06": {"on_each_member's_sign": {"agree": 5, "disagree": 0}, "on_each_pair's_order": {"agree": 8, "disagree": 0, "too_close_to_tell": 2}, "mean_difference": 0.252, "mean_absolute_difference_as_percent_of_the_mean_size": 22.6, "mean_absolute_difference_in_changes_between_members_as_percent_of_their_mean_size": 27.9}}}, {"quantity": "the reaction energy between the separated reactants and products, in eV", "methods_and_checks": ["Plane-wave PAW DFT, with waves that fade out about a cutoff of 510 eV and end at 561, the one k-point (¼, ¼, ¼) and 0.01 eV of Gaussian smearing. A learned potential proposed each route, and r²SCAN and HSE06 each relaxed its ends and its elastic band, unless a member's note says otherwise. The other hybrids are single points on HSE06's path, and the other functionals on r²SCAN's. Each member has its own lowest route, so the partner atoms can differ, as well as what the series changes. A route has a start and an end. Each is this route's own local minimum, with the reactants or the products side by side, and their lowest form can lie well under it. A site alone was relaxed once from the clean stack's structure, with no search for lower forms. Against 10 measured activation energies of H₂'s reaction with dangling bonds and of the H's loss, with zero-point terms, HSE06 was 0.35 eV off on average (16% of their size). That missed our marks, but beat predicting no change between like cases. The others' mean misses were: HISS 0.36 eV (17%), r²SCAN 0.39 eV (18%). At the Si and Ge of a channel, its barriers counted from H₂ in the gas were on average 0.33 eV too low (21%), and its energies to free an H atom 0.48 eV too high (18%). Some of the measured barriers count from H₂ dissolved in the oxide, which could move that first error by 0.1 eV (6%) either way. Those are all in Si, SiGe, SiC or SiO₂, and no other material's, passivant's or step's energy was checked. On SiO₂ on strained Si₀.₇₅Ge₀.₂₅(001): The disorder of so small a cell leaves a built-in field of about 0.5 V/nm in the film, in HSE06, which shifts its levels with depth. The alloy's order has two planes of pure Si and two of half Ge in turn, which a trend with depth will follow. The three planes beside interface 2 have no Ge."], "members": [{"member": "a dangling bond on Si, backed by three O, at H113, 3.6 Å into the amorphous SiO₂ from interface 2, strained Si₀.₇₅Ge₀.₂₅(001) under SiO₂", "note": "In r²SCAN another route's end, with the products placed otherwise, lies 1.13 eV under this one's, so the barrier from there is that much higher.", "HSE06": 0.3, "HISS": 0.22, "LC-ωPBE": 0.26, "r²SCAN": 0.44, "r²SCAN+rVV10": 0.42, "RPBE": 0.52}, {"member": "a dangling bond on Si, backed by three Si, at H110, 0.8 Å into the Si₀.₇₅Ge₀.₂₅ from interface 2, strained Si₀.₇₅Ge₀.₂₅(001) under SiO₂", "note": "In HSE06 and r²SCAN the H that is given off ends bonded to Si7 and Si8, and not as a free atom. In HSE06 and r²SCAN the program warned that an end may lie above its minimum, which would make the barrier from it too low. In HSE06 the path dips at least 0.15 eV under its end on that side of the top, so the barrier from that dip is higher. In r²SCAN the path dips at least 0.09 eV under its end on that side of the top, so the barrier from that dip is higher.", "HSE06": 1.17, "HISS": 1.1, "LC-ωPBE": 1.03, "r²SCAN": 1.29, "r²SCAN+rVV10": 1.26, "RPBE": 1.41}, {"member": "a dangling bond on Si, backed by two Si and one Ge (a centre of the Pb family), at H106, 0.9 Å into the Si₀.₇₅Ge₀.₂₅ from interface 1, strained Si₀.₇₅Ge₀.₂₅(001) under SiO₂", "note": "In HSE06 and r²SCAN the H that is given off ends bonded to Si90, and not as a free atom.", "HSE06": 1.09, "HISS": 1.02, "LC-ωPBE": 0.94, "r²SCAN": 1.23, "r²SCAN+rVV10": 1.2, "RPBE": 1.33}, {"member": "a dangling bond on Si, backed by two Si and one Ge (a model of the Pb1 centre), at H109, 1.0 Å into the Si₀.₇₅Ge₀.₂₅ from interface 1, strained Si₀.₇₅Ge₀.₂₅(001) under SiO₂", "HSE06": 1.21, "HISS": 1.13, "LC-ωPBE": 1.09, "r²SCAN": 1.34, "r²SCAN+rVV10": 1.31, "RPBE": 1.46}, {"member": "a dangling bond on Si, backed by two Si and one O, at H111, 0.7 Å into the Si₀.₇₅Ge₀.₂₅ from interface 2, strained Si₀.₇₅Ge₀.₂₅(001) under SiO₂", "note": "In HSE06 and r²SCAN the H that is given off ends bonded to Si12, and not as a free atom.", "HSE06": 1.2, "HISS": 1.13, "LC-ωPBE": 1.09, "r²SCAN": 1.31, "r²SCAN+rVV10": 1.27, "RPBE": 1.44}], "agreement": {"margin": 0.05, "all methods": {"on_each_member's_sign": {"agree": 5, "disagree": 0}, "on_each_pair's_order": {"agree": 7, "disagree": 0, "too_close_to_tell": 3}}, "HISS against HSE06": {"on_each_member's_sign": {"agree": 5, "disagree": 0}, "on_each_pair's_order": {"agree": 7, "disagree": 0, "too_close_to_tell": 3}, "mean_difference": -0.074, "mean_absolute_difference_as_percent_of_the_mean_size": 7.4, "mean_absolute_difference_in_changes_between_members_as_percent_of_their_mean_size": 1.6}, "LC-ωPBE against HSE06": {"on_each_member's_sign": {"agree": 5, "disagree": 0}, "on_each_pair's_order": {"agree": 7, "disagree": 0, "too_close_to_tell": 3}, "mean_difference": -0.112, "mean_absolute_difference_as_percent_of_the_mean_size": 11.3, "mean_absolute_difference_in_changes_between_members_as_percent_of_their_mean_size": 13.0}, "r²SCAN against HSE06": {"on_each_member's_sign": {"agree": 5, "disagree": 0}, "on_each_pair's_order": {"agree": 7, "disagree": 0, "too_close_to_tell": 3}, "mean_difference": 0.128, "mean_absolute_difference_as_percent_of_the_mean_size": 12.9, "mean_absolute_difference_in_changes_between_members_as_percent_of_their_mean_size": 4.1}, "r²SCAN+rVV10 against HSE06": {"on_each_member's_sign": {"agree": 5, "disagree": 0}, "on_each_pair's_order": {"agree": 7, "disagree": 0, "too_close_to_tell": 3}, "mean_difference": 0.098, "mean_absolute_difference_as_percent_of_the_mean_size": 9.9, "mean_absolute_difference_in_changes_between_members_as_percent_of_their_mean_size": 6.2}, "RPBE against HSE06": {"on_each_member's_sign": {"agree": 5, "disagree": 0}, "on_each_pair's_order": {"agree": 7, "disagree": 0, "too_close_to_tell": 3}, "mean_difference": 0.238, "mean_absolute_difference_as_percent_of_the_mean_size": 23.9, "mean_absolute_difference_in_changes_between_members_as_percent_of_their_mean_size": 3.1}}}]}